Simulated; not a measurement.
{"formula": "VN", "space_group": "Fm-3m", "property": "sound speeds, the Debye temperature, and rough estimates of the thermal conductivity", "method": {"name": "Christoffel's equation for sound, starting from the crystal as relaxed in r²SCAN", "program": "VASP 6.6.1", "in_general": "The elastic constants, from strained cells in the ground state's own method, give the speeds and the Debye temperature. Cahill's model gives the conductivity of a glass, and Slack's formula a rough one for the crystal, with no scattering calculated and the anharmonicity guessed from Poisson's ratio. In our test on 51 measured crystals, with r²SCAN's elastic constants, Slack's was typically off by a factor of 2.6, either way. The ground state's own program gives the stresses. Our own scripts fit the elastic constants to them, and apply the published formulas."}, "structure": {"cell": {"a": 4.151}, "sites": [["V", "4a", 0, 0, 0], ["N", "4b", 0.5, 0.5, 0.5]], "relaxed_in": "r²SCAN", "starting_structure": "a measured one from the Crystallography Open Database"}, "values": {"longitudinal_sound_speed_of_a_polycrystal_in_km/s": null, "shear_sound_speed_of_a_polycrystal_in_km/s": null, "Debye_mean_of_the_sound_speeds_in_km/s": null, "highest_sound_speed_in_any_direction_in_km/s": null, "lowest_sound_speed_in_any_direction_in_km/s": null, "acoustic_impedance_of_a_polycrystal_in_MRayl": null, "Debye_temperature_from_the_elastic_constants_in_K": null, "least_lattice_thermal_conductivity_at_300_K_by_Cahill's_model_in_W/(m_K)": null, "lattice_thermal_conductivity_at_300_K_by_Slack's_formula_in_W/(m_K)": null}, "notes_on_the_results": {"notes": ["Sound, from the elastic constants by VASP's r²SCAN: not settled. A strained cell lies 1.0 meV per atom lower than it would if its stress were linear in the strain, so the stresses give no reliable elastic constants. That can happen where a strain lets an open shell's orbitals or spins settle into another state, or where the crystal is near an instability."]}, "run_times": {"this_calculation": ["The learned potential PET-OMat, finite-difference Hessian to precondition DFT's relaxation, 5 runs (4 atoms): 1 s each on 4 vCPUs (AMD EPYC), summing to 5 s.", "VASP, r²SCAN relaxation in a fixed cell for the elastic constants, 4 runs (4 atoms, 10,625 k-points, spin-polarised, 1 step): 8.4 to 24 min each on 32 vCPUs (AMD EPYC), summing to 58 min.", "VASP, r²SCAN relaxation in a fixed cell for the elastic constants (4 atoms, 10,625 k-points, spin-polarised, 1 step): 5.2 min on 16 vCPUs (AMD EPYC).", "Together these used 33 vCPU-hours."]}}